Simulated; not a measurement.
{"property": "capture of carriers at a defect's level", "host": "bixbyite In₂O₃", "formula": "In2O3", "space_group": "Ia-3", "defect": "Te on a site of O", "symbol": "Te_O", "level": "(+3/+2)", "method": "Every value is calculated by DFT, and not measured, in our plane-wave PAW DFT code. Each is under its method's name: the screened hybrid HSE06; DD-r²SCAN, which is r²SCAN with a share of 1/ε∞ = 0.232 of unscreened exact exchange; the middle-range hybrid HISS; or plain r²SCAN, whose gap is too narrow. The cell has 160 sites, on r²SCAN's lattice, with one mean-value k-point and smooth cutoffs centred on 510 eV (HSE06 and HISS) and 540 eV (DD-r²SCAN and r²SCAN). Each charge's start came from a search of many sites, shapes and spins in r²SCAN and HSE06. HSE06 relaxed those starts. To find two states that a downhill path joins, one charge's structure is then given the other charge and relaxed. Each method relaxed both states at those spins, and followed each along the line through the minima, with closed shells kept unpolarised. Lower electronic states were searched for at both minima's structures, and not at the other points. The points take a looser SCF tolerance than the default, which moved a test's energy by under 0.2 meV. Where the carrier leaves its orbital on the defect, the difference of the two curves is extended as a straight line. Levels have Kumagai and Oba's correction (Phys. Rev. B 89, 195205), and count from that method's own band edges. The ions beyond the cell are added, as a second vibration that a point charge displaces, to the relaxation energies, Huang–Rhys factors, light, barriers and cross-sections. Cross-sections follow Alkauskas, Yan and Van de Walle (Phys. Rev. B 90, 075202), on each method's anharmonic curves. All take HSE06's electron–phonon coupling with the bands within 26 meV of the edge, uncorrected for the cell's charge, and a point charge's Sommerfeld factor at HSE06's harmonic mean mass. That analysis is by our own code. There is no spin–orbit coupling, dispersion term, vibrational entropy or narrowing of the gap by vibrations.", "lab_check": {"result": "This kind missed most of the marks that were set before it was compared with measurements. Only its levels passed. The figures are HSE06's, mostly for Si, Ge and GaN, and no gate oxide or silicon nitride was checked.", "levels": "Passed in HSE06 and DD-r²SCAN, and missed in the other two. 55 of 57 were found, and missed by 0.13 eV on average (10% of the gap), and by up to 0.67. DD-r²SCAN's missed by 0.13, HISS's by 0.18 and r²SCAN's by 0.28. Differences within a host missed by 0.14 eV, which is 90% of their mean size, though those over 0.2 eV had the right sign in 93% of pairs. The only three in oxides (Ga₂O₃ and ZnO) were all about 0.4 eV too shallow (34 to 71% of their depth). HSE06's gaps of GaN and AlN are 8% too narrow, and the other hybrids' 5 to 16% too wide. Oxides' gaps may be further off.", "relaxation_energies": "Missed. 20 were too large by 0.17 eV on average (53% of the measured mean), as an offset and not a factor, and the other hybrids' were larger still. In GaN about 0.07 eV of that comes from how the measured ones are defined. Changes within a host were good to 28%, and those over 0.1 eV had the right sign in 96% of pairs. Ten phonon energies were 37% too low, largely as they leave out the ions beyond the cell.", "light": "Missed. All 16 energies were too low, by 0.45 eV on average (17%; DD-r²SCAN's missed by 12% and HISS's by 11%) and by up to 1.3 in ZnO, though changes over 0.2 eV within a host all had the right sign. Ten widths in GaN were within 11% on average, but their order was unreliable.", "cross_sections": "Missed badly. 30 of 44 got a value. The 16 that release under three times their relaxation energy were off by a median factor of 10, and by up to 10⁵. The other 14 were off by a median factor of about 6,000, and by up to 10¹⁰ or more, nearly all too low, as were all 7 at attractive centres.", "barriers": "Missed. The cross-sections' own had a value for only 11, which missed by 0.02 eV on average, or as much as their size. Of the 16 classical barriers on the curves, 8 were under 0.1 eV, and the rest were 0.12 to 2.3 eV. So a high barrier or a small cross-section here doesn't show that the real capture is slow."}, "known_error": "A random sample, of 69 levels of 25 defects, was repeated in HSE06 in a cell about twice as large, at one k-point. In gaps over 2 eV the levels moved by 0.3% of the gap on average, the relaxation energies by 1.5% of their mean and the barriers by 5% of theirs. In narrower gaps those were 1.3%, 7% and 27%, the last mostly in a few cases. Cross-sections typically moved under twofold, but at worst by over 10⁵ (in Ge). By the later, fuller set of those repeats, about one in nine distances between the minima, and one in seven Huang–Rhys factors, moved by 10% or more. Searching 26 crossings in all coordinates changed their barriers by about 20% of their mean, and lowered 5 by over 0.1 eV. In a small cell, VASP's HSE06 repeated 172 sums of the two relaxation energies to 0.3% of their mean in the wider gaps, and to 0.5% in the narrower. In one more it ended in another electronic state, and was 55% higher. A barrier that rests on an extended curve is rough. Searching 47 defects again, with three times the random moves, found a state that was over 0.1 eV lower at 5 of their 154 stable charges (3%), all in oxides.", "definitions": "Q is the mass-weighted distance along the straight line from the higher charge's minimum (x = 0) to the lower's (x = 1). A charge's relaxation energy is its energy at the other's structure above its own minimum. Its phonon energy is from the cell's curvature along Q about that minimum, and its Huang–Rhys factor counts the phonons in its relaxation. A barrier on the curves is the least classical energy at which the two states meet, with the carrier at its band's edge. Tunnelling or a crossing off the line can make a real activation energy far lower, and a repulsive centre's field adds to it. Marcus's is (released − λ)²/4λ, for the mean relaxation energy λ, where the two are within twofold. A capture is inverted if it releases more than the final charge's relaxation energy. Light's energies are vertical ones, between the level and that band's edge. They're given where they lie in the gap and both charges keep the carrier on the defect, and don't show that it glows. A width is at half height, for a Gaussian. It takes one vibration along the line for all those in the cell, and so is narrower than they would give wherever soft and stiff ones both take part. A cross-section is for direct capture by many phonons alone, into one final structure, and is the coefficient over √(3kT/m), with the density-of-states mass. It leaves out capture through excited or hydrogen-like states, other vibrations, Auger capture and light, so a real one can be far larger. The carrier is taken to be in its band, though many oxides trap holes by themselves. A host's atom between the sites, with an empty site beside it, has sometimes just swung aside by about 1 Å, with its bonds whole. A small v is a vacancy.", "notes_with_values_in_HSE06_unless_they_name_another_method": ["In this host HSE06 traps a hole with no defect, about 0.12 eV from its band's edge. So a defect binds one only by as much as its level is deeper than that.", "Some of these results are doubtful; see the notes after them."], "band_gap_eV": {"HSE06": 2.6, "DD-r²SCAN": 3.52, "HISS": 3.55, "r²SCAN": 1.67}, "level_above_valence_band_eV": {"HSE06": 0.74, "DD-r²SCAN": 1.19, "HISS": 1.13, "r²SCAN": 0.19}, "distance_between_the_minima_u½Å": {"HSE06": 9.57, "DD-r²SCAN": 9.28, "HISS": 9.8, "r²SCAN": 8.49}, "longest_move_of_an_atom_Å": {"HSE06": 0.62, "DD-r²SCAN": 0.61, "HISS": 0.65, "r²SCAN": 0.56}, "part_of_each_relaxation_energy_from_ions_beyond_the_cell_eV": 0.22, "states": [{"charge": 3, "net_spin_μB": 1, "structure_in_HSE06": "One In lies between the sites, with 6 O at 2.06 to 2.28 Å, 1 Te at 2.80 Å and 4 In at 2.82 to 2.88 Å. One Te lies between the sites, with 1 O at 1.91 Å and 4 In at 2.80 to 3.28 Å. A 6-fold site of In is empty, 1.61 Å from the In and 1.23 Å from the Te. A 4-fold site of O is empty, 3.48 Å from the In and 1.13 Å from the Te. The two empty sites are 2.14 Å apart. Those two atoms are 2.80 Å apart.", "relaxation_is_a_rough_one_from_an_extended_curve_in": "r²SCAN", "relaxation_energy_eV": {"HSE06": 0.91, "DD-r²SCAN": 0.98, "HISS": 1.04, "r²SCAN": 0.76}, "phonon_energy_meV": {"HSE06": 14, "DD-r²SCAN": 15, "HISS": 15, "r²SCAN": 13}, "Huang_Rhys_factor": {"HSE06": 52.0, "DD-r²SCAN": 55.0, "HISS": 58.0, "r²SCAN": 43.0}}, {"charge": 2, "net_spin_μB": 0, "structure_in_HSE06": "One Te lies 0.97 Å from a 4-fold site of O, with 1 O at 1.96 Å and 5 In at 2.59 to 3.33 Å. Of the host's other atoms, these have drawn apart: O–In from 2.14 to 3.10 Å.", "relaxation_energy_eV": {"HSE06": 1.09, "DD-r²SCAN": 1.11, "HISS": 1.21, "r²SCAN": 0.88}, "phonon_energy_meV": {"HSE06": 11, "DD-r²SCAN": 11, "HISS": 12, "r²SCAN": 10}, "Huang_Rhys_factor": {"HSE06": 82.0, "DD-r²SCAN": 82.0, "HISS": 87.0, "r²SCAN": 67.0}}], "electron_capture": {"reaction": "Te_O(+3) + e⁻ → Te_O(+2)", "centre": "attractive", "energy_released_eV": {"HSE06": 1.86, "DD-r²SCAN": 2.33, "HISS": 2.41, "r²SCAN": 1.48}, "Marcus's_barrier_eV": {"HSE06": 0.19, "DD-r²SCAN": 0.39, "HISS": 0.37, "r²SCAN": 0.13}, "emitted_light_eV": {"HSE06": 0.78, "DD-r²SCAN": 1.21, "HISS": 1.21, "r²SCAN": 0.6}, "its_width_at_0_K_eV": {"HSE06": 0.35, "DD-r²SCAN": 0.35, "HISS": 0.35, "r²SCAN": 0.34}, "absorbed_light_that_frees_the_carrier_eV": {"DD-r²SCAN": 3.31, "HISS": 3.46}, "doubts_on_the_cross_section": "An attractive centre often captures much faster through its hydrogen-like states.", "direct_multiphonon_cross_section_at_300_K_cm²": {"HSE06": 9.3e-17, "DD-r²SCAN": 3.5e-20, "HISS": 5.1e-20, "r²SCAN": 6.7e-16}, "its_range_among_the_hybrids_in_decades": 3.4, "in_HSE06": {"coupling_eV_per_u½Å": 0.0045, "coupling_taken_at": "Te_O(+2)", "Sommerfeld_factor_at_300_K": 22.0, "coefficient_at_300_K_cm³_per_s": 2.3e-09, "cross_section_cm²": {"150 K": 4.3e-17, "450 K": 2e-16}, "its_activation_energy_near_300_K_eV": 0.04}}, "hole_capture": {"reaction": "Te_O(+2) + h⁺ → Te_O(+3)", "centre": "repulsive", "energy_released_eV": {"HSE06": 0.74, "DD-r²SCAN": 1.19, "HISS": 1.13, "r²SCAN": 0.19}, "barrier_rests_on_an_extended_curve_in": "DD-r²SCAN", "barrier_on_the_curves_eV": {"HSE06": 0.02, "DD-r²SCAN": 0.02, "HISS": 0.0}, "Marcus's_barrier_eV": {"HSE06": 0.02, "DD-r²SCAN": 0.0, "HISS": 0.0, "r²SCAN": 0.12}, "emitted_light_eV": {"DD-r²SCAN": 0.21, "HISS": 0.09}, "absorbed_light_that_frees_the_carrier_eV": {"HSE06": 1.83, "DD-r²SCAN": 2.31, "HISS": 2.34, "r²SCAN": 1.07}, "doubts_on_the_cross_section": "A point charge overstates the repulsion of so heavy or weakly screened a carrier.", "direct_multiphonon_cross_section_at_300_K_cm²": {"HSE06": "under 1e-24", "DD-r²SCAN": "under 1e-24", "HISS": "under 1e-24", "r²SCAN": "under 1e-24"}, "in_HSE06": {"coupling_eV_per_u½Å": 0.0023, "coupling_taken_at": "Te_O(+3)", "Sommerfeld_factor_at_300_K": 2.3e-10}}, "agreement_between_methods": {"the_level_lies": {"in the gap's lower half": "HSE06, DD-r²SCAN, HISS and r²SCAN"}, "the_lower_barrier_on_the_curves_is": {"the hole's": "HSE06, DD-r²SCAN and HISS", "neither, within 0.05 eV or both too high": "r²SCAN"}, "the_electron's_capture_is": {"inverted": "HSE06, DD-r²SCAN, HISS and r²SCAN"}, "the_hole's_capture_is": {"not inverted": "HSE06 and r²SCAN", "inverted": "DD-r²SCAN and HISS"}, "range_of_λ_among_the_hybrids_as_percent_of_its_mean": 12}, "atoms_in_HSE06": {"orbital_that_takes_the_carrier": "By Löwdin's projections at x = 0.5 and one k-point, which can make like atoms differ, it has 50% on Te1 (mostly p), 11% on O4 (mostly p), 7% on O1 (mostly p) and 5% on O10 (mostly p), and 2% on the half of the atoms that is furthest from the defect.", "bonds_and_near_distances_that_change_most_Å_from_+3_to_+2": ["O7–In1 2.251 → 2.940", "O6–In1 2.249 → 2.925", "Te1–O4 2.78 → 3.41", "In3–Te1 3.098 → 2.779", "In1–Te1 2.802 → 2.595", "In6–O6 2.491 → 2.293", "In5–Te1 3.501 → 3.328"], "columns": "atom | place at x = 0, in Å from the defect's middle | move to x = 1, in Å | moments at x = 0 and 1, in μB | Bader charges likewise", "nearest_atoms": ["In1 | 0.26 -0.41 1.88 | 0.06 0.07 -0.62 | 0.02 0.00 | 1.84 1.75", "Te1 | 0.08 0.00 -0.89 | -0.21 -0.05 -0.39 | 0.48 0.00 | 0.61 0.22", "O1 | 1.31 -1.37 -1.42 | -0.06 -0.05 -0.06 | 0.07 0.00 | -1.23 -1.23", "O2 | 1.86 -1.66 1.61 | -0.01 0.04 0.00 | 0.00 0.00 | -1.29 -1.28", "O3 | -1.29 0.98 1.58 | 0.04 -0.01 0.09 | 0.01 0.00 | -1.29 -1.29", "O4 | 1.61 1.24 1.07 | 0.09 0.07 0.18 | 0.19 0.00 | -1.24 -1.30", "O5 | -1.12 -2.04 1.27 | 0.05 0.04 -0.02 | 0.00 0.00 | -1.29 -1.30", "O6 | 1.20 0.67 3.62 | 0.06 0.07 0.20 | 0.01 0.00 | -1.32 -1.32", "O7 | -0.61 -1.39 3.71 | -0.03 -0.06 0.10 | 0.00 0.00 | -1.32 -1.32", "In2 | 0.38 2.27 -2.70 | -0.01 0.02 -0.04 | 0.01 0.00 | 1.87 1.85", "In3 | -2.38 -0.11 -2.76 | -0.05 -0.06 -0.07 | 0.05 0.00 | 1.89 1.87", "In4 | -2.02 2.35 0.02 | 0.04 -0.04 0.03 | 0.00 0.00 | 1.92 1.91", "O8 | -3.24 1.17 -1.21 | 0.01 -0.01 0.01 | 0.02 0.00 | -1.29 -1.30", "O9 | -1.09 3.42 -1.60 | 0.00 -0.01 0.01 | 0.00 0.00 | -1.29 -1.30", "O10 | -1.08 -1.56 -3.58 | -0.04 -0.06 -0.12 | 0.04 0.00 | -1.30 -1.31", "In5 | 0.34 -2.98 -2.70 | -0.01 -0.02 -0.04 | 0.01 0.00 | 1.98 1.98", "In6 | 2.55 2.22 5.03 | -0.02 -0.03 0.04 | 0.00 0.00 | 1.98 1.98"]}, "curves_in_HSE06": {"columns": "x | Q in u½Å | the cell's energy in eV above its own minimum, of Te_O(+3) | of Te_O(+2). Brackets mark a point that the curve leaves out, as one charge's electrons are changing their state there or before it, and a dash one that wasn't obtained.", "points": ["-0.72 | -6.91 | 2.664 | (4.647)", "-0.58 | -5.56 | 1.455 | (3.353)", "-0.42 | -4.06 | 0.636 | 2.319", "-0.31 | -2.94 | 0.289 | 1.760", "0.00 | 0.00 | 0.000 | 0.866", "0.17 | 1.60 | 0.046 | 0.592", "0.33 | 3.19 | 0.149 | 0.393", "0.50 | 4.78 | 0.274 | 0.238", "0.67 | 6.38 | 0.406 | 0.117", "0.83 | 7.97 | 0.542 | 0.033", "1.00 | 9.57 | 0.692 | 0.000", "1.36 | 12.97 | 1.164 | 0.208", "1.58 | 15.16 | (1.704) | 0.638", "1.83 | 17.47 | – | 1.426", "2.07 | 19.81 | – | 2.617"]}, "host_crystal": {"primitive_cell_Å": ["5.0785 5.0785 5.0785", "5.0785 -5.0785 -5.0785", "-5.0785 5.0785 -5.0785"], "supercell_matrix": [[-1, 1, 0], [-1, -1, -2], [-1, -2, -1]], "nearest_image_Å": 14.4, "means_over_directions_in_r²SCAN": {"optical_permittivity": 4.31, "static_permittivity": 10.5, "mean_longitudinal_optical_phonon_meV": 70}, "masses_of_one_band_and_valley_in_HSE06": {"electron": {"density_of_states": 0.22, "harmonic_mean": 0.22}, "hole": {"density_of_states": 5.0, "harmonic_mean": 4.4}}}, "notes_on_the_results": {"notes_with_values_in_HSE06_unless_they_name_another_method": ["This Te_O(+3) lies 0.34 eV above the lowest that was found at that charge, and so is metastable. The level between the two charges' lowest states is at 1.08 eV from the valence band's edge.", "In Te_O(+3), Te has left its site.", "Te_O(+3) is never the lowest charge (a negative U), by at least 0.46 eV: +4 and +2 are equal at 1.54 eV from the valence band's edge.", "In HSE06, DD-r²SCAN and HISS an atom moves by over 0.6 Å, so one straight vibration describes the change only roughly."]}, "run_times": ["HSE06 relaxation and search for lower electronic states in our DFT code, 4 runs (160 atoms): 22 to 48 s each on one H100.", "HSE06 in our DFT code: both charges' relaxations, the points of both curves, and the searches for lower electronic states (160 atoms): 239 s on one H100.", "HSE06 relaxation of the perfect supercell, and band edges in the primitive cell, in our DFT code (160 atoms): 18 s on one H200.", "HSE06 electron–phonon couplings with the band edges in our DFT code (160 atoms): 252 s on one H100.", "DD-r²SCAN in our DFT code: both charges' relaxations, the points of both curves, and the searches for lower electronic states (160 atoms): 303 s on one H100.", "DD-r²SCAN relaxation of the perfect supercell, and band edges in the primitive cell, in our DFT code (160 atoms): 17 s on one H100.", "HISS in our DFT code: both charges' relaxations, the points of both curves, and the searches for lower electronic states (160 atoms): 295 s on one H100.", "HISS relaxation of the perfect supercell, and band edges in the primitive cell, in our DFT code (160 atoms): 38 s on one H200.", "r²SCAN in our DFT code: both charges' relaxations, the points of both curves, and the searches for lower electronic states (160 atoms): 1,027 s on 32 vCPUs (AMD EPYC 9755).", "r²SCAN relaxation of the perfect supercell, and band edges in the primitive cell, in our DFT code (160 atoms): 28 s on 32 vCPUs (AMD EPYC)."]}